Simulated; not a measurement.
{"formula": "SbPoBr", "space_group": "P3m1", "property": "relaxed structure and formation energy", "method": {"name": "r²SCAN+rVV10", "program": "our DFT code", "known_error": "On layered crystals in our tests, it missed measured formation enthalpies by 0.08 eV per atom and volumes by 1.9% on average."}, "notes": ["A learned potential took the relaxation's first steps, and DFT finished it. No distortion of lower symmetry was looked for, except any that an order of spins or orbitals brings, so the crystal may be unstable against one.", "The hull is built from a list of measured and predicted phases of these elements, in the same method. Most of those were relaxed by a learned potential and then loosely by DFT, which in a few left the potential's cell as it was.", "Without spin–orbit coupling, which lowers free atoms of Tl, Pb, Bi and Po, the cohesive energy is too high.", "The density takes Po's mass number as 209.", "Nearly all the compounds of Po from which the hull is built are copies of like elements' compounds, so a missing competing phase is likelier than usual.", "Polonium has no stable isotope, so this crystal is radioactive.", "Without spin–orbit coupling, the gap in r²SCAN+rVV10 of a compound of Pb, Bi or Po can be far wider than the real one, as it is in PbTe and Bi₂Te₃.", "With spin–orbit coupling a gap in r²SCAN+rVV10 is usually too narrow, so it needn't be nearer the real one than the gap without."], "caution": "Some of these results are doubtful; see the notes after them.", "values": {"formation_energy_eV_per_atom": -0.355, "energy_above_hull_meV_per_atom": 0, "cohesive_energy_eV_per_atom": 2.6, "band_gap_eV": 0.42, "gap_is_direct": true, "least_direct_gap_eV": 0.42, "density_g_per_cm3": 6.74, "volume_Å3_per_atom": 33.74, "magnetic_order": "none", "formation_energy_with_spin_orbit_eV_per_atom": -0.315, "band_gap_with_spin_orbit_eV": 0.0, "states_at_fermi_level_with_spin_orbit_per_eV_per_atom": 0.0, "dimensions_of_bonding": 2, "is_polar": true, "nearest_neighbours_Å": {"Sb–Po": 3.03, "Sb–Br": 3.11}, "neighbours": {"Sb": "3 Po at 3.03 Å and 3 Br at 3.11 Å", "Po": "3 Sb at 3.03 Å", "Br": "3 Sb at 3.11 Å [BrSb₃ trigonal pyramid]"}, "lowest_mixture_of_other_formulas": [{"formula": "Sb8Po9", "space_group": "R-3m", "share_of_atoms": 0.472, "formation_energy_eV_per_atom": -0.033, "structure_is_by_analogy": true}, {"formula": "SbBr3", "space_group": "Pnma", "share_of_atoms": 0.444, "formation_energy_eV_per_atom": -0.663, "structure_is_from": "the Materials Project"}, {"formula": "Po", "space_group": "P3_221", "share_of_atoms": 0.083, "formation_energy_eV_per_atom": -0.024, "lies_below_the_elements_reference": true, "structure_is_by_analogy": true}], "energy_above_that_mixture_meV_per_atom": -43}, "structure": {"cell": {"a": 4.251, "c": 6.468}, "sites": [["Sb", "1a", 0, 0, 0], ["Po", "1b", "1/3", "2/3", 0.2742], ["Br", "1c", "2/3", "1/3", 0.7044]], "relaxed_in": "r²SCAN+rVV10", "before_relaxation": {"source": "a guess, made by putting other elements into another crystal's structure, with its cell estimated from like compounds, by learned potentials and a fit to DFT's volumes", "space_group": "P3m1", "cell": {"a": 4.334, "c": 6.462}, "sites": [["Sb", "1a", 0, 0, 0], ["Po", "1b", "1/3", "2/3", 0.2713], ["Br", "1c", "2/3", "1/3", 0.7062]]}}, "notes_on_the_results": {"notes": ["The values with spin–orbit coupling rest on a further run, with no atom moved. All the others leave it out. In our tests on six compounds, our DFT code and VASP differed by 0.01 eV per atom on average in the coupling's effect on the formation energy. The states at the Fermi level that it has with the coupling are averaged over about 0.1 eV, and the mesh of k-points doesn't resolve so few.", "With a gap as narrow as this crystal's, r²SCAN+rVV10 can put the wrong valley lowest, as it does in Ge.", "Through its 3 Br, Sb shares corners with 6 Sb (Sb–Br–Sb 86°). That count leaves out Po.", "The strongest bonds, judged by their lengths, form layers, and the shortest contact between those is Po–Br at 3.71 Å.", "The formation energy is relative to rhombohedral Sb, simple cubic Po and solid Br₂.", "Another structure of this formula, one built by analogy with a form of SbSeBr, in space group Pnma, lies 25 meV per atom above the crystal.", "The relaxed crystal is itself among the listed phases, one built by analogy with a form of BiTeBr.", "No moments survive from a start with parallel spins.", "The band gap is direct, at A.", "With spin–orbit coupling any gap is at most 0.03 eV."]}, "run_times": {"relaxation_and_ground_state": ["The learned potential PET-MAD, first guess at the structure, which DFT may not use (3 atoms): 9 s on 4 vCPUs (Intel Xeon).", "Our DFT code, r²SCAN+rVV10 single point, 2 runs (3 atoms): 7 s (144 k-points) and 29 s (108 k-points, spin-polarised) on 4 vCPUs.", "Our DFT code, r²SCAN+rVV10 relaxation, 2 runs (3 atoms): 73 s (240 k-points, 18 steps) and 1.7 min (450 k-points, 9 steps) on 4 vCPUs.", "Our DFT code, r²SCAN+rVV10 single point with band energies, 2 runs (3 atoms, 288 k-points): 13 s (bands at 192 k-points) and 20 s (bands at 15 k-points) on 4 vCPUs.", "Our DFT code, r²SCAN+rVV10+SOC single point with band energies (3 atoms, 144 k-points, bands at 7 k-points): 24 s on 4 vCPUs (Intel Xeon).", "Our DFT code, r²SCAN+rVV10+SOC single point with band energies (3 atoms, 144 k-points, with a search for the band edges over many further k-points): 39 s on 16 vCPUs (Intel Xeon).", "Our DFT code, r²SCAN+rVV10+SOC single point with density of states (3 atoms, 1,728 k-points): 89 s on 16 vCPUs (Intel Xeon).", "Together these used 53 vCPU-minutes."]}}